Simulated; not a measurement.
{"formula": "Ba2BiHfO6", "space_group": "I4/m", "property": "orbital make-up of the electronic states", "method": {"name": "r²SCAN, with Löwdin's projections of the states", "program": "our DFT code", "known_error": "In our tests on 61 crystals, our DFT code and VASP agreed within 0.05 eV on a centre and 1 point on a share nine times in ten, but another choice of orbitals often changes a share by 10 to 60% of itself, and typically moves a centre by 0.1 eV, or by 0.3 for an early metal's d and 0.7 for a metal's p."}, "notes": ["Our DFT code projects the states on free atoms' orbitals, made orthogonal by Löwdin's method, and our own script averages over energy, so counts and shares are approximate.", "A shell's centre is the mean energy of the middle 80% of its filled states, over all its element's atoms, and its marks are the means around their 10% and 90% points. Its count includes its share of the bonds, so a formally empty shell has one too.", "What a shell has below the lowest energy that is counted, as in the 2s bands of N, O and F, is left out, so its count can be short.", "Energies are from the Fermi level, and states are counted down to −12 eV, or −17 for Ba 5p and Bi 6s. A shell may have gaps between its marks, so its centre is a mean and needn't be a level. Weight in a distant band can pull a mark far out, and the centre too.", "Densities of states are of both spins, and are converged to about 5%, except beside narrow peaks and in dips. Those at the Fermi level are averaged over about 0.1 eV, so beside a steep edge they take in its tail.", "The rest of the states lies in shells that aren't named, such as most elements' outer s, or in no orbital, as between the atoms. Most metals' empty p shells aren't projected on, so their neighbours' counts and shares take in part of that weight.", "The empty d shell of Ba is projected on for the shares, and not for the counts.", "The d shell of Ba is wide enough to take in part of the neighbours' states, so its weight at the Fermi level can be too high.", "These states are calculated without spin–orbit coupling, which would split Ba 5p, Bi 6p and Hf 5d."], "caution": "The crystal's structure or ground state is in some doubt; see the notes after the results.", "structure": {"cell": {"a": 6.02, "c": 8.613}, "sites": [["Ba", "4d", 0, 0.5, 0.25], ["Bi", "2a", 0, 0, 0], ["Hf", "2b", 0, 0, 0.5], ["O", "4e", 0, 0, 0.2589], ["O", "8h", 0.2208, 0.2972, 0]], "relaxed_in": "r²SCAN", "starting_structure": "a calculated one from the Alexandria database"}, "values": {"filled_shells": {"Ba 5p": {"electrons_per_atom": 5.9, "centre_eV": -12.2, "lower_mark_eV": -12.4, "upper_mark_eV": -11.5}, "Bi 6s": {"electrons_per_atom": 1.4, "centre_eV": -9.05, "lower_mark_eV": -10.5, "upper_mark_eV": -0.3}, "Bi 6p": {"electrons_per_atom": 1.2, "centre_eV": -5.25, "lower_mark_eV": -5.8, "upper_mark_eV": -3.7}, "Hf 5d": {"electrons_per_atom": 1.8, "centre_eV": -4.13, "lower_mark_eV": -5.5, "upper_mark_eV": -2.9}, "O 2p": {"electrons_per_atom": 5.1, "centre_eV": -3.18, "lower_mark_eV": -5.3, "upper_mark_eV": -2.0}}, "states_at_the_fermi_level_per_eV_per_atom": 0.25, "mean_states_per_eV_per_atom_in_ranges_from_the_fermi_level": {"−1.5 to 0 eV": 0.067, "−0.3 to 0 eV": 0.22, "0 to 0.3 eV": 0.24, "0 to 1.5 eV": 0.067}, "shares_at_the_fermi_level_percent": {"O 2p": 62, "Bi 6s": 25, "Hf 5d": 5, "the rest": 7}, "states_at_the_fermi_level_per_eV_per_atom_of_its_element": {"Ba 5d": 0.004, "Bi 6s": 0.63, "Bi 6p": 0.012, "Hf 5d": 0.12, "O 2p": 0.26}}, "ground_state": {"method": "r²SCAN", "program": "our DFT code", "energy_above_hull_meV_per_atom": 63, "magnetic_order": "none"}, "notes_on_the_results": {"notes": ["Within 1.5 eV of the Fermi level the density of states, per eV and atom and averaged over about 0.1 eV, is highest (0.26) at +0.05 eV. It stays above half of that from −0.33 to +0.38 eV. Within 1.5 eV of the Fermi level it is lowest (0.000) at the upper end of that range.", "The remaining notes are on the crystal's structure and ground state.", "The crystal's relaxation began in space group P-1 with 10 atoms in the primitive cell, and ended within 0.03 Å of the higher symmetry of space group I4/m.", "By the formula's charges, its Bi has a partly filled s shell, so in the real crystal those ions may split into two valences and open a gap. In our tests BaBiO₃, SrBiO₃ and BiO₂ were metals with one Bi site, but had gaps in lower forms with two."]}, "run_times": {"this_property": ["Our DFT code, r²SCAN single point with density of states, 2 runs (10 atoms, 392 k-points, 2,535-point k-mesh for the density of states): 69 s each on 16 vCPUs (AMD EPYC).", "Of these, the runs added for the analysis of the shells (methods run: r²SCAN) used 18 vCPU-minutes.", "Of these, the runs added for the analysis of the Fermi level (methods run: r²SCAN) used 18 vCPU-minutes.", "A calculation may also rest on runs that weren't added for it."]}}